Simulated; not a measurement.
{"formula": "GdRuC2", "space_group": "Cmcm", "property": "electric field gradients and quadrupole couplings", "method": {"name": "r²SCAN", "program": "dft", "known_error": "In our tests on 74 crystals, none a known magnet or with a U, 83 quadrupole couplings lay typically 10% from the measured ones, but small ones can be far off, and in four salts with nearly degenerate d orbitals Fe's Mössbauer splittings were mostly 1.6 to 3 times too large."}, "notes": ["The gradients are for atoms at rest. Vzz is the tensor's principal value of largest size. A coupling is the size of eQVzz/h, for the isotope's tabulated quadrupole moment Q (Stone, IAEA, INDC(NDS)-0833, 2021).", "Spin–orbit coupling is left out, which can move the gradients at and beside Gd. In our tests it moved some heavy elements' by next to nothing, and Bi's in Bi₂Se₃ by over half.", "The gradient at Gd is less sure than the known error says: in our tests on three metals, Gd's was 0.4 to 1.6 times the measured one.", "The gradients are those of the magnetic state, whose order, uneven filling of the orbitals or slight distortion can give a site a gradient or an asymmetry that the structure's symmetry forbids. Where it makes a site's atoms differ, the largest is given. An NQR line leaves out the hyperfine field of that order, which would split it.", "The remaining notes are on the crystal's structure and ground state.", "r²SCAN can choose the wrong magnetic order in a metal."], "caution": "Some of these results are doubtful; see the notes after them.", "structure": {"cell": {"a": 4.363, "b": 9.297, "c": 5.2}, "sites": [["Gd", "4c", 0, 0.3175, 0.25], ["Ru", "4a", 0, 0, 0], ["C", "8g", 0.1569, 0.5853, 0.25]], "relaxed_in": "r²SCAN", "starting_structure": "a calculated one from the Materials Project"}, "values": {"sites": {"Gd": {"Vzz_1e21_V_per_m2": -14.5, "asymmetry": 0.89, "Vzz_axis": "along b", "isotope": "155Gd", "quadrupole_coupling_size_MHz": 447, "highest_NQR_line_MHz": 251}, "Ru": {"Vzz_1e21_V_per_m2": 8.62, "asymmetry": 0.82, "isotope": "101Ru", "quadrupole_coupling_size_MHz": 95.9, "highest_NQR_line_MHz": 26.1}, "C": {"Vzz_1e21_V_per_m2": -2.55, "asymmetry": 0.53}}}, "ground_state": {"method": "r²SCAN", "program": "dft", "energy_above_hull_meV_per_atom": 32, "magnetic_order": "ferrimagnetic", "kind_of_order_is_decided_in_this_method": false}, "notes_on_the_results": {"notes": ["At Ru and C, a coarser mesh of k-points may change the gradient by up to a quarter, or by 0.04 × 10²¹ V/m² where it is small.", "Where the asymmetry is near 1, Vzz's sign and axis say little.", "The remaining notes are on the crystal's structure and ground state.", "Learned potentials relaxed some other structures of this formula and put them higher, and DFT didn't calculate them, so one may still be lower.", "The magnetic order is undecided, since the lowest states are too close to rank with confidence."]}, "run_times": {"this_property": ["r²SCAN single point with electric field gradients, 2 runs (8 atoms, spin-polarised): 48 s (1,764 k-points) and 89 s (3,900 k-points) on 16 vCPUs (AMD EPYC)."]}}